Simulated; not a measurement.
{"formula": "MnFe7(PO4)8", "space_group": "Pm", "property": "band gap", "method": {"name": "HSE06, without phonons or spin–orbit coupling", "program": "dft", "known_error": "In our tests on 44 magnetic insulators of 3d metals, HSE06 missed the measured gap, mostly an edge of absorption, by 0.7 eV on average, and was usually too wide."}, "notes": ["Whether the gap is direct is left open, since the calculated cell is nearly 2 copies of a smaller one, whose bands it folds together.", "Excitations within a partly filled d shell can absorb light far below this gap.", "The remaining notes are on the crystal's structure and ground state.", "r²SCAN+U can choose the wrong magnetic order, or give one to a crystal that really has none."], "caution": "The crystal's structure or ground state is in some doubt; see the notes after the results.", "values": {"band_gap_eV": 3.23, "gap_type": null, "least_direct_gap_eV": null, "sizes_of_the_largest_moments_within_atomic_spheres_μB": {"Fe": 4.02, "Mn": 3.28}}, "structure": {"cell": {"a": 4.804, "b": 11.655, "c": 9.825, "beta": 90.26}, "sites": [["Mn", "1a", 0.0163, 0, -0.0012], ["Fe", "1a", 0.4, 0, 0.507], ["Fe", "1b", 0.3979, 0.5, 0.5079], ["Fe", "1b", 0.9909, 0.5, 0.0088], ["Fe", "2c", 0.494, 0.2501, 0.0575], ["Fe", "2c", 0.8993, 0.2508, 0.5561], ["P", "1a", 0.5429, 0, 0.1827], ["P", "1a", 0.8509, 0, 0.6882], ["P", "1b", 0.5446, 0.5, 0.189], ["P", "1b", 0.8463, 0.5, 0.6879], ["P", "2c", 0.0434, 0.2521, 0.876], ["P", "2c", 0.3447, 0.2497, 0.3761], ["O", "1a", 0.1615, 0, 0.6646], ["O", "1a", 0.2266, 0, 0.1579], ["O", "1a", 0.5925, 0, 0.3354], ["O", "1a", 0.79, 0, 0.8405], ["O", "1b", 0.1567, 0.5, 0.6632], ["O", "1b", 0.2336, 0.5, 0.1645], ["O", "1b", 0.607, 0.5, 0.3402], ["O", "1b", 0.7848, 0.5, 0.8389], ["O", "2c", 0.1056, 0.2519, 0.725], ["O", "2c", 0.1914, 0.3537, 0.9513], ["O", "2c", 0.1939, 0.1497, 0.9492], ["O", "2c", 0.1984, 0.1476, 0.4514], ["O", "2c", 0.1987, 0.3521, 0.4509], ["O", "2c", 0.2815, 0.2502, 0.2251], ["O", "2c", 0.6855, 0.1035, 0.1118], ["O", "2c", 0.6557, 0.2494, 0.4011], ["O", "2c", 0.6916, 0.3978, 0.1145], ["O", "2c", 0.7333, 0.2514, 0.9006], ["O", "2c", 0.6986, 0.3978, 0.6131], ["O", "2c", 0.7018, 0.102, 0.6142]], "relaxed_in": "r²SCAN+U (U = 1.7 eV on Mn and 2.5 eV on Fe)", "starting_structure": "a calculated one from the Materials Project"}, "ground_state": {"method": "r²SCAN+U", "program": "dft", "energy_above_hull_meV_per_atom": 5, "band_gap_eV": 1.85, "magnetic_order": "ferrimagnetic", "kind_of_order_is_decided_in_this_method": false}, "notes_on_the_results": {"notes": ["The remaining notes are on the crystal's structure and ground state.", "The magnetic order is undecided, since the lowest states are too close to rank with confidence."]}, "run_times": {"this_property": ["HSE06 single point with band energies (48 atoms, 20 k-points, bands at 6 k-points, spin-polarised): 84 s on 32 vCPUs (AMD EPYC)."]}}